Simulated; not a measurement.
{"formula": "Nb4GaC2", "space_group": "R-3m", "property": "phonon-limited electrical resistivity", "method": {"name": "Harmonic phonons and their coupling to the electrons by linear response in r²SCAN, without spin–orbit coupling, and then the Boltzmann equation, whose result our own script scales to the converged plasma energy", "program": "dft", "known_error": "In our tests it gave 0.35 to 1.6 times the measured resistivities of 37 compounds, and typically 0.85 times."}, "notes": ["The mesh of phonons stands for a supercell 13 Å wide. The electrons' smearing of 0.4 eV, with which the phonons were calculated, can hide a weak charge-density wave. For the sums over the Fermi surface, the phonons and their coupling were interpolated onto a much denser mesh.", "The resistivity that is given without an axis is the inverse of the conductivity's mean over directions, the mean free path is a mean too, and the plasma energy a root mean square.", "In our tests on 20 superconductors, λ in r²SCAN was typically 1.5 times the value inferred from experiment."], "caution": "Some of these results are doubtful; see the notes after them.", "structure": {"cell": {"a": 3.139, "c": 35.344}, "sites": [["Nb", "6c", 0, 0, 0.1311], ["Nb", "6c", 0, 0, 0.2715], ["Ga", "3a", 0, 0, 0], ["C", "6c", 0, 0, 0.4301]], "relaxed_in": "r²SCAN", "starting_structure": "a calculated one from the Alexandria database"}, "values": {"resistivity_300K_microohm_cm": 26, "resistivity_by_axis_300K_microohm_cm": {"a": 26, "c": 26}, "resistivity_rise_300K_percent_per_K": 0.4, "resistivity_77K_microohm_cm": 3.3, "resistivity_of_8nm_wire_along_best_of_three_axes_300K_microohm_cm": 43, "current_weighted_mean_free_path_300K_nm": 6.2, "drude_lifetime_300K_fs": 9.6, "electronic_thermal_conductivity_by_wiedemann_franz_300K_W_per_m_K": 28, "plasma_energy_eV": 4.4, "plasma_energy_by_axis_eV": {"a": 4.4, "c": 4.5}, "root_mean_square_fermi_speed_1e6_m_per_s": 0.49, "states_of_both_spins_at_fermi_level_per_eV_per_atom": 0.45, "electron_phonon_coupling_lambda": 0.46, "transport_electron_phonon_coupling": 0.48, "phonon_energy_below_which_half_of_the_transport_coupling_lies_meV": 22, "phonon_energy_below_which_half_of_the_resistivity_at_77K_lies_meV": 16}, "ground_state": {"method": "r²SCAN", "program": "dft", "energy_above_hull_meV_per_atom": 71, "magnetic_order": "none"}, "notes_on_the_results": {"notes": ["In μΩ cm, the resistivity is 1207 times the transport coupling, λ_tr, over the square of the plasma energy in eV, times 0.89 for how fully 300 K excites the phonons, and times 1.00 for the rest: the current favours the states that scatter least, and the bands change within kT of the Fermi level. The rise with temperature and the value at 77 K are by Ziman's formula, which at 77 K lay 10 to 80% above the full Boltzmann equation in our tests.", "The wire is a square one along a, the best of three directions at right angles, whose walls scatter every electron diffusely. Wires in other directions may differ: in our two tests on cubic metals, they gave up to 7% more in NiAl, and about twice as much in ReO₃.", "The mean free path isn't scaled to the converged plasma energy, and its convergence with the mesh for the Fermi surface wasn't checked. With an eighth of the points on the mesh for the Fermi surface, the resistivity comes out within 1%, and the wire's differs by under 1%. The full mesh's density of states is within 3% of the converged one. The phonons' own mesh wasn't refined. At q = (0, 0, 1.5) and q = (0.5, 0, 0.5) in the reciprocal axes of the cell that is given, where a distortion would double the primitive cell, the phonons are merely interpolated, so an instability there could be missed."]}, "run_times": {"this_property": ["r²SCAN single point, 2 runs (7 atoms): 6 s (121 k-points) and 16 s (1,024 k-points) on 4 vCPUs (Intel Xeon).", "r²SCAN relaxation (7 atoms, 432 k-points, 4 steps): 23 s on 4 vCPUs (Intel Xeon).", "r²SCAN DFPT electron–phonon coupling with its ground state, Boltzmann resistivity and Eliashberg equations (7 atoms, 432 k-points, 16-point q-mesh, 8,192-point fine k- and q-mesh): 24 min on 60 vCPUs (Intel Xeon).", "Together these used 24 vCPU-hours."]}}